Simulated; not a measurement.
{"film": "amorphous In–Ga–Zn oxide (In:Ga:Zn = 1:4:1)", "defect": "one N in place of an O", "series": "N atoms in place of O in amorphous In–Ga–Zn oxide (In:Ga:Zn = 1:4:1), from site to site", "method": "Plane-wave PAW DFT in our DFT code, at the one k-point (¼, ¼, ¼) and at the film's own fixed lattice. r²SCAN found the structures, with the middle of a smooth cutoff at 330 eV in the searches and then at 540 eV. HSE06, DD-PBE0 and HISS are single points at those structures, at 510 eV. DD-PBE0 has 1/ε∞ = 0.294 of exact exchange, by the film's calculated ε∞, and HISS is a double range-separated hybrid. An even number of electrons was relaxed without spin, and then tested for a lower magnetic state in r²SCAN, but not in the hybrids. \"HSE06, relaxed\" is no single point, but has each structure converged again in HSE06. At each charge DFT relaxed starting structures about the site. Where a first round of those gave a form of the wanted sort, with an even number of electrons, a learned potential proposed more. The lowest form of that sort was taken, which needn't be the lowest in the cell. Where hops were searched, it then settled, step by step, into any lower minimum that it reaches with its charge kept, either over less than 0.2 eV or, if that minimum is no hop away, by a way no higher than its lowest hop. The film wasn't annealed about it. At −1 it's the ion N³⁻ at the chosen O's site, or within 2.5 Å of it. At 0 that N has one hole, and at +1 it's bonded to a neighbouring O, wherever the two then lie. A lone N with two holes, or one that is bonded to several O, wasn't searched. A single hole counts as trapped if two atoms have at least 0.45 of its spin in r²SCAN, by Hirshfeld's moments. r²SCAN tends to spread a hole, and to distort the film too little about it. It may find none where a hybrid would, and the hybrids' single points may bind one too weakly. That, or a missed form, would make the correlation energy U too low. A formation energy has the Fermi level at the same method's conduction edge, counts N from ½N₂ and O from ½O₂ at rest, and has Kumagai and Oba's correction for a charge's images. A level (q/q′) is the Fermi level at which those charges' lowest forms tie. Unless they say otherwise, levels are counted from the same method's conduction edge in the perfect cell, with its atoms at rest, so a positive one is in the band. The valence edge is that cell's highest filled level, and a level under it means that the holes would rather be in the band. Two charges' forms may lie at different places, and what is calculated from both then includes the energy of that move. The edges are from a 2×2×2 mesh through Γ. Electrons that spread over more than a quarter of the atoms are the band's, and give no value. Atoms' charges and spins, lengths and harmonic wavenumbers are r²SCAN's, the last with all but the defect's own atoms held. A free energy adds the ideal gases, those atoms' modes and an O₂'s spin states, less the chosen O's three modes for each O of the film that those atoms include or replace, and no other change in the film's vibrations or edges. To see whether the glass itself had relaxed, each of r²SCAN's forms was undone and relaxed, which can miss a gain. A form one hop away wasn't, and may include one. It's the end of a hop that was recorded, and others may end lower. In, Ga and Zn count as bonded to O, F or N within 2.65, 2.35 and 2.5 Å, and to Cl within 0.35 more. Two anions are bonded within 2.1 Å, or 2.3 with Cl. A metal's count of O leaves out an added O₂. Its bond to O is broken or made if it passes that length by 0.15 Å on both sides. Coordinates are in Å from the middle of the defect's anions, or from the O that has most of a lone hole, as are a form's distances to the chosen site and to other forms. The film's change leaves out any atom that is added or taken out, with its bonds.", "film's_making": "The film is modelled by 8 cubic, periodic and stoichiometric cells of 174 atoms, with no surface and no hydrogen of their own. A learned potential cooled each from a melt, at 10 K/ps from 1,900 to 700 K, at no pressure. r²SCAN relaxed the cells to zero pressure, though a cube keeps a shear stress of about 1 GPa, and aged them: it put a vacancy (neutral, and +2) or a proton at each O, or a hydride beside each metal atom, relaxed, undid that and relaxed again, and kept any form that was over 0.04 eV lower with no O–O or metal–metal bond. A wider search can still find lower ones. A sputtered or ALD film isn't made so, and its structure may differ.", "known_errors": "At 30 sites of ten such defects in three compositions, r²SCAN's search was repeated with up to twice the starts and other random shakes. Of their 55 forms, 51 kept their energy within 0.05 eV. The other four differed by 0.3 to 0.5 eV (20 to 35% of r²SCAN's mean gap), two each way, so a search can miss a lower form. In cells four times as large, relaxed again in r²SCAN at the lower cutoff and with no new search, 55 formation energies moved by 0.13 eV, and 39 levels by 0.12 (root mean squares; both about 9% of that gap). Those of charged added O, of two holes and of two trapped electrons moved by up to 0.5. At the same structures, 16 r²SCAN levels differed in VASP by 0.04 eV, and 47 formation energies by 0.08 (root mean squares; 3 and 6% of that gap). From each method's conduction edge, 27 two-electron levels of added O, and of N, F or Cl in an O's place, lay on average 0.60 eV higher in r²SCAN than in the RPA with G₀W₀'s edge, and 0.42 higher in HSE06 (20 and 14% of G₀W₀'s gap). DD-PBE0's and HISS's differed from the RPA's by 2 and 4% of it (root mean squares).", "lab_check": "No energy or level of this defect in an amorphous film was compared with a measurement, so those and their trends with composition are unchecked. In crystals, the enthalpies of making Zn₃N₂, GaN and InN from their metals' oxides and N₂, with O₂ given off, were compared with measured ones, at 298 K and with r²SCAN's harmonic modes. HSE06's were 8% too low (0.39 eV for each N; a root mean square), which misses our bar of 0.2 eV, DD-PBE0's 8%, r²SCAN's 6% and HISS's 3%. HSE06's changes between metals were off by 22% of the measured changes, within our bar of 50%. In crystalline ZnO, the (0/−1) level's depth under the conduction edge was compared with a measured optical threshold. HSE06's was 45% too shallow (0.95 eV), which misses our bar of 0.3 eV, r²SCAN's 72%, DD-PBE0's 30% and HISS's 27%, though a threshold can overstate a level's depth. There HSE06 puts most of the neutral form's hole on N, as is observed. The level's change between oxides is unchecked. HSE06's gap of amorphous InGaZnO₄ is 21% under measured ones, and DD-PBE0's and HISS's are 8 to 9% over.", "cell": {"atoms": "In12 Ga48 Zn12 O102", "side_Å": 12.87, "film's_density_g/cm³": 5.53}, "site": "cell 4, site 108 (Ga3), an O that was chosen at random, apart from its cell's others", "that_O_in_the_perfect_film": {"its_metals_(and_how_many_O_each_has)": "Ga at 1.88 Å (4 O), Ga at 1.89 Å (5 O), Ga at 2.00 Å (5 O)", "Bader_charge_e": -1.34, "electron's_potential_energy_over_the_mean_at_O_eV": -0.09, "atoms_within_3.5_Å_of_it_xyz": "O 0.00 0.00 0.00; Ga 0.17 1.62 0.93; Ga -1.33 -1.13 -0.71; Ga 1.09 -1.04 1.32; O 1.48 0.75 1.89; O 0.04 -2.48 0.50; O -2.13 0.30 -1.65; Zn -0.81 1.52 -2.16; O -1.55 2.15 1.41; O -0.46 -2.16 -2.07; O 0.70 2.98 -0.24; O 2.33 -1.63 -1.38; O 1.06 1.37 -2.66; Ga 0.94 -2.84 -1.08; Ga 2.30 0.04 -2.21; O -2.84 -0.74 1.76; O 0.48 -1.85 2.88"}, "cell's_gap_eV": {"r²SCAN": 1.89, "HSE06": 3.02, "DD-PBE0": 4.16, "HISS": 3.99, "HSE06, relaxed": 3.07}, "calculated_static_permittivity_in_the_correction": 11.9, "charges": [{"charge": "+1", "starting_structures": "33", "it_is": "N bonded to an O", "bonds": ["O–N at 1.501 Å"], "its_anions": [{"atom": "O", "its_metals_(and_how_many_O_each_has)": "Ga at 1.92 Å (4 O), Zn at 2.50 Å (4 O)", "Bader_charge_e": -0.87}, {"atom": "N", "its_metals_(and_how_many_O_each_has)": "Ga at 1.88 Å (3 O), Zn at 1.92 Å (4 O), Ga at 1.99 Å (3 O)", "Bader_charge_e": -0.94}], "from_the_chosen_site_Å": 2.2, "film's_change": {"furthest_move": "O by 0.97 Å", "move_over_0.5_Å": "3 O, 1 Zn and 2 Ga", "bonds_broken": "2 Ga–O and 1 Zn–O", "bonds_made": "1 Ga–O and 2 Zn–O"}, "atoms_within_3.5_Å_xyz": "O -0.73 0.16 -0.06; N 0.73 -0.16 0.06; Zn 1.20 0.95 -1.44; Ga 0.56 -2.02 0.25; Ga 1.67 0.91 1.45; Ga -1.77 -0.32 -1.61; O 0.31 2.64 -0.77; O -1.14 -2.54 0.30; Ga -2.30 -1.18 1.12; O 0.19 1.58 2.35; O -0.91 -1.30 2.54; O -2.49 0.61 1.75; O -0.75 -0.75 -3.01; Ga -1.49 2.71 -1.03; Ga -1.08 0.43 3.13; O -3.12 -1.06 -0.62; O -2.55 1.39 -1.76; O 1.44 -2.87 -1.19", "its_own_atoms'_wavenumbers_cm⁻¹": [836, 753, 553, 455, 326, 316], "highest_filled_Kohn–Sham_level,_where_it's_over_the_valence_edge_and_lies_at_the_defect,_from_the_conduction_edge_eV": {"HSE06, relaxed": -2.91}, "formation_energy_eV": {"r²SCAN": 6.12, "HSE06": 6.32, "DD-PBE0": 6.87, "HISS": 7.05, "HSE06, relaxed": 6.33}, "of_which_the_images'_correction_in_r²SCAN_eV": 0.14, "to_add_for_a_free_energy_eV": {"against": "1 bar of N₂ and 0.2 bar of O₂"}}, {"charge": "0", "starting_structures": "8, of which 1 shared their charge with a band, or had no bond to hold it", "its_anions": [{"atom": "N", "its_metals_(and_how_many_O_each_has)": "Ga at 1.95 Å (3 O), Ga at 1.97 Å (3 O), Ga at 2.16 Å (4 O), Zn at 2.33 Å (4 O)", "Bader_charge_e": -1.25, "spin": 0.66}], "atoms_with_at_least_0.1_of_the_hole's_spin": [{"atom": "N", "its_metals_(and_how_many_O_each_has)": "Ga at 1.95 Å (3 O), Ga at 1.97 Å (3 O), Ga at 2.16 Å (4 O), Zn at 2.33 Å (4 O)", "Bader_charge_e": -1.25, "spin": 0.66, "is_the_defect's_own_atom": true}], "from_the_chosen_site_Å": 0.73, "film's_change": {"furthest_move": "Zn by 0.65 Å", "move_over_0.5_Å": "1 Zn", "bonds_broken": "1 Zn–O", "bonds_made": "1 Zn–O"}, "atoms_within_3.5_Å_xyz": "N 0.00 0.00 0.00; Ga 0.00 1.39 1.37; Ga -1.54 -1.22 -0.23; Ga 1.76 -0.10 -1.25; Zn -1.01 1.43 -1.54; O -2.37 0.21 -1.13; O 0.90 1.55 -1.97; O -0.15 -2.42 1.28; O 1.19 0.48 2.47; Ga 1.04 -1.34 2.25; O -0.65 -2.44 -1.37; O 2.16 -1.84 -0.56; O 0.54 2.94 0.49; Ga 0.73 -2.99 -0.30; O 2.86 1.16 -0.33; O -1.67 1.93 2.04", "formation_energy_eV": {"r²SCAN": 4.82, "HSE06": 5.0, "DD-PBE0": 5.05, "HISS": 5.22, "HSE06, relaxed": 4.98}}, {"charge": "−1", "starting_structures": "22", "it_is": "a nitride ion", "its_anions": [{"atom": "N", "its_metals_(and_how_many_O_each_has)": "Ga at 1.93 Å (3 O), Ga at 1.96 Å (3 O), Ga at 2.08 Å (4 O), Ga at 2.13 Å (4 O)", "Bader_charge_e": -1.63}], "from_the_chosen_site_Å": 0.54, "film's_change": {"furthest_move": "Zn by 0.72 Å", "move_over_0.5_Å": "1 Zn and 1 Ga", "bonds_broken": "1 Zn–O", "bonds_made": "1 Zn–O"}, "atoms_within_3.5_Å_xyz": "N 0.00 0.00 0.00; Ga -0.12 1.56 1.12; Ga -1.59 -1.05 -0.46; Ga 0.77 -1.00 1.65; Ga 1.56 0.03 -1.44; Zn -1.16 1.62 -1.76; O -0.28 -2.49 0.92; O 1.07 0.79 2.33; O -2.48 0.35 -1.36; O 0.74 1.70 -2.21; O 2.06 -1.79 -0.99; O -0.76 -2.22 -1.72; Ga 0.60 -2.88 -0.65; O 2.72 1.31 -0.60; O 0.37 3.11 0.19; O -1.81 2.11 1.78; O 2.48 -1.71 1.68", "its_own_atoms'_wavenumbers_cm⁻¹": [689, 494, 463], "highest_filled_Kohn–Sham_level,_where_it's_over_the_valence_edge_and_lies_at_the_defect,_from_the_conduction_edge_eV": {"HSE06": -2.61, "DD-PBE0": -3.71, "HISS": -3.47, "HSE06, relaxed": -2.65}, "formation_energy_eV": {"r²SCAN": 3.59, "HSE06": 3.36, "DD-PBE0": 2.94, "HISS": 3.24, "HSE06, relaxed": 3.33}, "of_which_the_images'_correction_in_r²SCAN_eV": 0.11, "to_add_for_a_free_energy_eV": {"against": "1 bar of N₂ and 0.2 bar of O₂", "100 °C": -0.05}}], "between_the_charges'_forms_in_r²SCAN_Å": {"+1 and 0": 2.2, "+1 and −1": 2.4, "0 and −1": 0.4}, "levels_from_the_conduction_edge_eV": {"(+1/−1)": {"r²SCAN": -1.26, "HSE06": -1.48, "DD-PBE0": -1.97, "HISS": -1.91, "HSE06, relaxed": -1.5}, "(+1/0)": {"r²SCAN": -1.3, "HSE06": -1.32, "DD-PBE0": -1.82, "HISS": -1.84, "HSE06, relaxed": -1.35}, "(0/−1)": {"r²SCAN": -1.23, "HSE06": -1.64, "DD-PBE0": -2.11, "HISS": -1.98, "HSE06, relaxed": -1.65}}, "those_levels_over_the_valence_edge_eV": {"(+1/−1)": {"r²SCAN": 0.63, "HSE06": 1.54, "DD-PBE0": 2.19, "HISS": 2.08, "HSE06, relaxed": 1.57}, "(+1/0)": {"r²SCAN": 0.59, "HSE06": 1.7, "DD-PBE0": 2.34, "HISS": 2.16, "HSE06, relaxed": 1.72}, "(0/−1)": {"r²SCAN": 0.66, "HSE06": 1.38, "DD-PBE0": 2.05, "HISS": 2.01, "HSE06, relaxed": 1.42}}, "correlation_energy_U,_the_second_electron's_level_less_the_first's_eV": {"r²SCAN": 0.07, "HSE06": -0.32, "DD-PBE0": -0.29, "HISS": -0.15, "HSE06, relaxed": -0.3}, "stablest_of_these_charges_at_the_conduction_edge,_before_any_hop": {"r²SCAN": "−1", "HSE06": "−1", "DD-PBE0": "−1", "HISS": "−1", "HSE06, relaxed": "−1"}, "those_methods_agree_on_it": true, "notes": ["At charge +1, the film doesn't go back once the defect is undone, but in r²SCAN stays 0.05 eV over where it began."], "note_on_the_runs": "A run of rough relaxations has up to four, with the time of all and the steps of the longest.", "run_times": ["rough r²SCAN relaxations of a search, in our DFT code, 32 runs (174 atoms): 108 to 2,995 s each on 4 vCPUs (AMD EPYC, Intel Xeon).", "relaxations with a learned potential, and not DFT, 2 runs (174 atoms): 6 to 7 s each on one shared H100.", "r²SCAN relaxation and single point, in our DFT code, 4 runs (174 atoms): 152 to 326 s each on 8 vCPUs (AMD EPYC).", "single points in HSE06, DD-PBE0, HISS, with the search for lower states, in our DFT code, 3 runs (174 atoms): 40 to 86 s each on one H100.", "HSE06 relaxation and single point, in our DFT code, 3 runs (174 atoms): 23 to 43 s each on one H100.", "r²SCAN force constants by finite differences, in our DFT code, 3 runs (174 atoms): 210 to 392 s each on 8 vCPUs (AMD EPYC).", "the molecule N₂ in each method, with its modes, in our DFT code (2 atoms): 301 s on 8 vCPUs (Intel Xeon).", "the molecule O₂ in each method, in our DFT code (2 atoms): 68 s on one H200.", "rough r²SCAN relaxations of a search, in our DFT code (174 atoms): 8 s on one H200.", "r²SCAN relaxation and single point, in our DFT code (174 atoms): 13 s on one H200.", "single points in HSE06, DD-PBE0, HISS, with the search for lower states, in our DFT code (174 atoms): 36 s on one H200.", "HSE06 relaxation and single point, in our DFT code (174 atoms): 19 s on one H200.", "single points in r²SCAN, HSE06, DD-PBE0, HISS, with the search for lower states, in our DFT code (174 atoms): 114 s on one H200.", "single points in HSE06, with the search for lower states, in our DFT code (174 atoms): 37 s on one H200."]}